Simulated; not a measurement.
{"title": "Diffusion of Pt through TiC, by C vacancies", "series": ["Guests in TiC, on the C site", "Pt in conducting carbides, on a non-metal's site"], "method": "Plane-wave PAW DFT in our DFT code, in a neutral periodic cell of the ideal crystal, of fixed size, at 0 K, with no zero-point energy or spin–orbit coupling. The learned potential PET-OMat-S 1.0 proposed starting structures, and gives none of the values. r²SCAN relaxed them with quicker settings: a 2×2×2 k-mesh, a smearing of 0.2 eV, coarser grids, larger cores for a host's late metals, and plane waves that fade out around 390 eV. r²SCAN's energies are single points at those structures, on a 6×6×6 mesh (interpolated from a coarser one) with that cutoff at 570 eV and a search for lower electronic and magnetic states, and are extrapolated from a smearing of 0.1 eV to none. PBEsol, RPBE and optB86b-vdW gave single points on the coarse mesh, with spin only where r²SCAN has moments and with those structures stretched to each one's own lattice, and take r²SCAN's correction for the mesh.", "search": "The potential found 10 forms and tried 84 paths between them. r²SCAN then made 12 relaxations, screened the saddles that could matter by single points, and made 11 climbing-image elastic bands, from bent starts. No saddle's vibrations were calculated. The search allows one vacancy, within 5.6 Å of the guest, and at most one host atom on a wrong site, so it leaves out clusters of vacancies. This is diffusion through the perfect lattice, while in a real film grain boundaries are often much faster.", "definitions": "The migration barrier is the highest saddle of the lowest path found on which the guest can travel without end, over the defect's lowest form. The pair has to travel as a whole, so the vacancy must also get round the guest, or leave it and come back. A binding energy is positive where the two attract. The activation energies are the highest saddle over the lone guest on its site, with and without the cost of making the vacancy, and hold at low temperature while few guests are paired. But where a vacancy costs less than the binding energy, most guests on these sites are paired in equilibrium, so the one with equilibrium vacancies counts from the pair, and equals the migration barrier. Clusters aren't allowed for. A guest that prefers another sort of site has to pay that difference too. A removed host atom goes to a reservoir at either of two limits. Each is where the host meets that pure element (hexagonal close-packed Ti; diamond) or, if that comes first, where the other element's vacancies cost nothing. Each method has its own limits, which are named as in r²SCAN. These are outer bounds, which ignore antisites, the host's other compounds and any that the guest would form. A relaxation volume is by how much the defect would swell a free crystal, and directions are on the conventional cell's three axes.", "known_errors": "Against measurements, the main method's activation energies with equilibrium vacancies, taken at a pure element's chemical potential or midway between the two and not at these records' narrower limits, were 51% off on average (2.25 eV, and at worst 101% too high, for Mo in MoSi₂) for 10 cases in TiC, ZrC, NbC, NiAl, MoSi₂, TiSi₂, CoSi₂ and TiN, and 9 were too high. That misses our mark for the values. The other functionals erred alike. The cell's size and the search's limits explain a part. The rest, which wasn't tested, is probably that real samples are off stoichiometry, and diffuse by clusters of defects or along boundaries. So diffusion in a real film may be many decades faster. The barrier wasn't checked apart from the other terms. In tests, a final mesh 1.6 times as dense moved 9 barriers by 0.01 eV on average (0.4% of their size, and 0.03 eV at most), and 21 vacancies' formation energies by 0.03 eV on average (1.4% of their size, and 0.13 eV at most). Cells of twice the size moved 14 barriers by 0.09 eV on average (3.0% of their size, and 0.39 eV at most), and 12 vacancies' formation energies by 0.07 eV on average (2.3% of their size, and 0.29 eV at most). VASP in our DFT code's place moved 7 barriers by 0.01 eV on average (0.3% of their size, and 0.02 eV at most), and 4 vacancies' formation energies by 0.01 eV on average (0.3% of their size, and 0.02 eV at most). The search can miss a lower path or form. Of 53 routes that a test searched again, twice as hard and with other potentials, 4 ended with a saddle or a resting form over 0.1 eV lower, and 2 with one that much higher, by up to 23% of the barrier. Binding energies are less sure in proportion. The denser mesh moved 7 of them by 0.03 eV on average (9% of their size, and 0.06 eV at most), and the larger cells moved 10 by 0.04 eV (10%, and 0.14 eV at most).", "host": {"name": "TiC", "structure": "rock salt", "space_group": "Fm-3m (225)", "r²SCAN lattice constants, Å": [4.328, 4.328, 4.328], "r²SCAN bulk modulus, GPa": 263, "supercell": "128 sites, at least 12.24 Å from their images", "formation energy, eV per atom": {"r²SCAN": -1.04, "PBEsol": -0.93, "RPBE": -0.88, "optB86b-vdW": -0.97}, "r²SCAN mean Bader charges, e": {"Ti": 1.79, "C": -1.79}, "r²SCAN chemical potentials, in eV from the pure elements'": {"Ti-rich (where C vacancies cost nothing)": {"Ti": -1.29, "C": -0.8}, "C-rich": {"Ti": -2.09, "C": 0.0}}}, "values": {"migration barrier, eV": {"r²SCAN": 2.82, "PBEsol": 2.71, "RPBE": 2.54, "optB86b-vdW": 2.76}, "vacancy's formation energy, eV": {"against pure C": {"r²SCAN": 0.8, "PBEsol": 0.67, "RPBE": 0.5, "optB86b-vdW": 0.86}, "Ti-rich (where C vacancies cost nothing)": {"r²SCAN": 0.0, "PBEsol": 0.0, "RPBE": 0.0, "optB86b-vdW": 0.0}, "C-rich": {"r²SCAN": 0.8, "PBEsol": 0.67, "RPBE": 0.5, "optB86b-vdW": 0.86}}, "activation energy with equilibrium vacancies, eV": {"Ti-rich (where C vacancies cost nothing)": {"r²SCAN": 2.82, "PBEsol": 2.71, "RPBE": 2.54, "optB86b-vdW": 2.76}, "C-rich": {"r²SCAN": 3.39, "PBEsol": 3.07, "RPBE": 2.77, "optB86b-vdW": 3.39}}, "binding energy of the lowest pair, eV": {"r²SCAN": 0.23, "PBEsol": 0.31, "RPBE": 0.27, "optB86b-vdW": 0.24}, "activation energy at a fixed concentration of vacancies, eV": {"r²SCAN": 2.59, "PBEsol": 2.4, "RPBE": 2.27, "optB86b-vdW": 2.52}, "r²SCAN binding energy of a pair 5.3 Å apart, partly with the quicker settings, eV": 0.09, "the path's highest hop that moves the guest": {"in which": "the guest moves 2.19 Å", "its top over the lowest pair, eV": {"r²SCAN": 0.8, "PBEsol": 0.79, "RPBE": 0.73, "optB86b-vdW": 0.85}}, "directions": "That barrier is for travel in all three dimensions.", "agreement": "r²SCAN, PBEsol, RPBE and optB86b-vdW put the migration barrier from 2.54 to 2.82 eV, a spread of 10% of r²SCAN's value."}, "rates": {"about": "Each is log₁₀ of a rate in s⁻¹, as ν exp(−E/kT) with that functional's energy. ν is 17 THz, the frequency in a sine-shaped well of the limiting hop's r²SCAN height, length and mass. That leaves out the entropy and the number of equivalent hops, which can add two or more decades, and an error of 0.1 eV is 0.75 decades at 400 °C.", "one pair's passages over the highest saddle": {"100 °C": {"r²SCAN": -24.8, "PBEsol": -23.3, "RPBE": -21.1, "optB86b-vdW": -24.1}, "400 °C": {"r²SCAN": -7.9, "PBEsol": -7.0, "RPBE": -5.8, "optB86b-vdW": -7.5}, "800 °C": {"r²SCAN": 0.0, "PBEsol": 0.5, "RPBE": 1.3, "optB86b-vdW": 0.2}}}, "the lowest form, in r²SCAN": {"form": "The guest is on a site of C, 0.56 Å from its centre. Empty site: C (2.6 Å from the guest).", "guest's nearest atoms' distances, Å": {"Ti": [2.27, 2.27, 2.29, 2.62, 2.66, 2.66], "C": [2.6, 2.6]}, "guest's Bader charge, e": -1.26, "guest's Bader volume, Å³": 20.4, "guest's moment, μB": 0.0, "relaxation volume, Å³": 17.7, "atoms around the guest (x y z from it, Å)": "Ti -0.40 2.17 -0.55; Ti -0.40 -0.55 2.17; Ti 2.21 -0.43 -0.43; C 1.83 1.81 -0.36; C 1.83 -0.36 1.81; Ti -2.57 -0.34 -0.34; Ti -0.31 -0.34 -2.62; Ti -0.31 -2.62 -0.34; C -2.47 1.86 -0.34; C -2.47 -0.34 1.86; C 1.90 -0.35 -2.52; C 1.90 -2.52 -0.35; C -0.31 1.88 -2.54; C -0.31 -2.54 1.88; Ti 1.95 1.78 1.78"}, "the highest saddle, in r²SCAN": {"on a hop in which": "an atom of C moves 1.98 Å", "that atom's nearest atoms' distances, Å": {"C": [1.92], "Ti": [1.98, 2.04, 2.21], "Pt": [2.13]}, "guest's nearest atoms' distances, Å": {"C": [2.13], "Ti": [2.34, 2.38, 2.4, 2.42, 2.49, 2.49]}, "guest's Bader charge, e": -1.02, "guest's Bader volume, Å³": 18.2, "guest's moment, μB": 0.0, "relaxation volume, Å³": 21.9, "atoms around the guest (x y z from it, Å)": "C -1.55 0.60 1.32; Ti 0.28 -0.09 2.32; Ti 0.21 2.35 -0.25; Ti -2.36 -0.17 -0.38; Ti 0.19 -2.41 -0.16; Ti 2.48 -0.03 -0.15; Ti 0.17 -0.04 -2.49; C -1.96 1.96 0.03; C 0.16 -2.18 2.05; C -2.03 -2.23 -0.16; C 2.33 -0.01 2.05; C -2.04 -0.05 -2.38; C 0.16 2.15 -2.30; C 2.33 2.14 -0.13; C 0.17 -2.22 -2.32; C 2.34 -2.22 -0.14; C 2.34 -0.03 -2.32"}, "path": {"about": "Energies here are r²SCAN's with the quicker settings, over form A, which is the lowest with the final ones. These hops can be repeated without end, and each round advances the guest by 1.53 Å along [1 0 1] on average.", "forms": {"A": {"energy, eV": 0.0, "form": "The guest is on a site of C, 0.56 Å from its centre. Empty site: C (2.6 Å from the guest)."}, "B": {"energy, eV": 2.18, "form": "The guest is on a site of C, 0.06 Å from its centre. Empty or shared sites: C (3.1 Å from the guest), C (3.1 Å from the guest). An atom of C (2.0 Å from the guest) lies off the sites, 1.47 Å from an atom of C."}}, "hops": [{"from": "A", "to": "B", "in which": "an atom of C moves 1.98 Å", "top, eV": 2.82}, {"from": "B", "to": "A", "in which": "an atom of C moves 1.98 Å", "top, eV": 2.82}, {"from": "A", "to": "A", "in which": "the guest moves 2.19 Å", "top, eV": 0.81}]}, "run_times": ["r²SCAN relaxation of the perfect supercell, in our DFT code (128 atoms): 61 s on 16 vCPUs (AMD EPYC).", "r²SCAN single points at the full cutoff, on the fine mesh with a search for lower electronic states, and on the coarse mesh, in our DFT code, 6 runs (127 to 128 atoms): 355 to 1,640 s each on 32 vCPUs (AMD EPYC, Intel Xeon).", "single points in PBEsol, RPBE, optB86b-vdW, in our DFT code, 4 runs (127 to 128 atoms): 229 to 2,074 s each on 8 vCPUs (Intel Xeon).", "relaxations of a reference crystal or molecule in each functional, in our DFT code, 8 runs (1 to 8 atoms): 9 to 30 s each on 8 vCPUs (AMD EPYC).", "a search for forms and paths with the learned potential PET-OMat-S 1.0, which only proposes structures (127 atoms): 1,344 s on 8 vCPUs (AMD EPYC).", "a stretch of the search for the lowest path, which is many r²SCAN relaxations and elastic bands, in our DFT code, 3 runs (127 atoms): 400 to 3,175 s each on 16 vCPUs (AMD EPYC, Intel Xeon).", "a search for single sites' forms with the learned potential PET-OMat-S 1.0, which only proposes structures, 2 runs (127 to 128 atoms): 88 to 354 s each on 4 vCPUs (AMD EPYC).", "r²SCAN relaxations of one site, in our DFT code, 2 runs (127 to 128 atoms): 51 to 168 s each on 8 vCPUs (AMD EPYC, Intel Xeon)."]}